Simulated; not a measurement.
{"formula": "Sc3Au2", "space_group": "P4/mbm", "property": "plasma frequency and Fermi velocity", "method": {"name": "r²SCAN", "program": "The DFT code and BoltzTraP2 26.3.1", "known_error": "In our tests on 28 metals, its plasma frequencies missed the measured ones by 13% in the median and were mostly too high, most of all in the magnets Fe and FeSn, at 1.7 and 2.6 times the measured."}, "notes": ["BoltzTraP2 interpolated the bands from 7540 irreducible k-points. The sums over the Fermi surface are at 300 K, without spin–orbit coupling. The plasma frequency is Drude's, unscreened. All electrons are taken to have one mean free path λ, which isn't calculated. Correlations that make electrons heavier are left out.", "These are the figures of the magnetic order that is given, and can change much with that order."], "caution": "The crystal's structure or ground state is in some doubt; see the notes after the results.", "structure": {"cell": {"a": 7.779, "c": 3.444}, "sites": [["Sc", "2a", 0, 0, 0], ["Sc", "4h", 0.1614, 0.6614, 0.5], ["Au", "4g", 0.3632, 0.8632, 0]], "relaxed_in": "r²SCAN", "starting_structure": "a calculated one from the Alexandria database"}, "values": {"plasma_frequency_eV": 2.14, "rms_fermi_velocity_1e5_m_per_s": 2.02, "resistivity_times_mean_free_path_1e-16_ohm_m2": 24.8, "lowest_plasma_frequency_eV": 1.85, "highest_plasma_frequency_eV": 2.63, "resistivity_times_mean_free_path_along_best_axis_1e-16_ohm_m2": 19.1, "resistivity_times_mean_free_path_along_worst_axis_1e-16_ohm_m2": 29.1}, "ground_state": {"method": "r²SCAN", "program": "dft", "energy_above_hull_meV_per_atom": 57, "magnetic_order": "antiferromagnetic"}, "notes_on_the_results": {"notes": ["The plasma frequency is 1.85 eV in the ab plane and 2.63 along c, with a root mean square of 2.14. On their own k-mesh, these sums have 0.90 states per eV and atom at the Fermi level.", "The resistivity times λ is 29.1 × 10⁻¹⁶ Ω m² in the ab plane and 19.1 along c, with a harmonic mean of 24.8.", "The remaining notes are on the crystal's structure and ground state.", "DFT often gives a metal weak moments that the real one lacks, so this one's may not be real."]}, "run_times": {"this_property": ["r²SCAN single point with band energies, 24 runs (10 atoms, 448 k-points, spin-polarised): from 25 s (bands at 56 k-points) to 66 s (bands at 754 k-points) on 16 vCPUs, summing to 20 min.", "BoltzTraP2, band interpolation and Boltzmann transport, 5 runs (10 atoms, 20 bands): from 4 s (56 irreducible k-points) to 44 s (2,701 irreducible k-points) on 4 vCPUs (AMD EPYC), summing to 64 s.", "BoltzTraP2, band interpolation and Boltzmann transport (10 atoms, 20 bands, 7,540 irreducible k-points): 3.3 min on 32 vCPUs (AMD EPYC).", "Together these used 7.1 vCPU-hours."]}}